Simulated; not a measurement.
{"formula": "SrPd2Ag10", "space_group": "Fmmm", "property": "optical response and colour of a metal", "method": {"name": "r²SCAN", "program": "dft", "known_error": "In our tests on 21 metals, its reflectance near 633 nm missed the measured one by 4 percentage points in the median, but by 19 to 28 in copper, TiN and AuAl₂, and in an earlier test by 38 in VN."}, "notes": ["The spectrum is that of independent particles, without local fields or spin–orbit coupling. The free electrons' damping isn't calculated, but taken as 0.1 eV. The transitions between bands are smeared by 0.1 eV, and their lifetimes, which would smooth peaks and dips, are left out.", "A reflectance is a flat surface's at normal incidence, and the colour is that of its mirror reflection in daylight. They and ε are means over polarisations. The film is free-standing and has that mean ε, and the sunlight is AM1.5G. The sphere is far smaller than the wavelength, and a value for a range is a mean over photon energy.", "r²SCAN puts the filled d bands of Ag too high, so any transitions from them begin too low, in a true metal by some tenths of an eV.", "The lowest plasmon is taken as the first energy at which ε₁ rises through zero with an ε₂ under 2, or under 5 if that zero is sharp. The strongest peak of energy loss can lie far higher."], "values": {"unscreened_plasma_energy_of_free_electrons_eV": 5.4, "least_unscreened_plasma_energy_over_polarisations_eV": 5.26, "polarisation_of_plasmon_and_onset": "none, as they are those of the mean ε", "lowest_plasmon_eV": 7.07, "interband_onset_eV": null, "reflectance_percent": {"450 nm": 54, "550 nm": 66, "633 nm": 74, "650 nm": 75}, "permittivity_at_633_nm": {"ε1": -11, "ε2": 8.1}, "interband_ε2": {"0.5 eV": 85, "0.75 eV": 54, "1 eV": 27, "1.25 eV": 16, "1.5 eV": 12, "2 eV": 7.6, "3 eV": 5.5, "5 eV": 3.7}, "plasmonic_quality_−ε1/ε2_at_633_nm": 1.4, "colour_CIELAB": {"L*": 85, "a*": 2, "b*": 11, "C*": 11}, "sunlight_absorbed_by_an_opaque_piece_percent": 26, "daylight_through_a_10_nm_film_percent": 44, "width_of_hyperbolic_range_eV": 0.0, "absorption_of_a_small_sphere_in_water_um2_per_um3": {"400 to 700 nm": 33, "700 to 1350 nm": 3.3}, "mean_interband_ε2_from_800_to_2500_nm": 34}, "structure": {"cell": {"a": 5.493, "b": 13.23, "c": 13.471}, "sites": [["Sr", "4a", 0, 0, 0], ["Pd", "8e", 0.25, 0.25, 0], ["Ag", "8d", 0.25, 0, 0.25], ["Ag", "16m", 0, 0.1115, 0.3899], ["Ag", "16m", 0, 0.1788, 0.1729]], "relaxed_in": "r²SCAN", "starting_structure": "a calculated one from the Alexandria database"}, "ground_state": {"method": "r²SCAN", "program": "dft", "energy_above_hull_meV_per_atom": 32, "magnetic_order": "none"}, "notes_on_the_results": {"notes": ["The free electrons' plasma energy is 5.40 eV (5.4 along a, 5.3 along b and 5.5 along c). With the transitions between bands, the lowest plasmon lies at 7.07 eV, where the mean ε₁ rises through zero and ε₂, with the free electrons' part, is 1.9. By axis, the lowest plasmons are: 7.36 eV along a, 6.89 eV along b and 7.02 eV along c.", "The mean ε₂ of the transitions between bands is already over 1 at 0.3 eV, the lowest energy that is looked at, so no onset is given. A clear window, in which it stays under 1 just above the plasmon, is looked for only where the plasmon lies under 5 eV.", "At 633 nm, depending on the polarisation, it reflects 71% along a, 74% along b and 75% along c, a contrast of 4 points.", "The absorption of a small sphere of it in water has no strong, clear peak between 0.5 and 5 eV, but rises to 89 μm² per μm³ by 5 eV. The sphere's plasmon needs ε₁ near −3.5 and a small ε₂.", "From 6.89 eV to 7.35 eV, ε₁ is negative for one polarisation and positive for another. But to count as hyperbolic it has to be larger in size than ε₂ in both, and no such range is 0.05 eV wide. Within that stretch it comes nearest at 7.10 eV, where ε is −0.21 + 1.8i along a, 0.22 + 1.9i along b and 0.07 + 2.0i along c."]}, "run_times": {"this_property": ["r²SCAN single point with independent-particle optics (13 atoms, 256 k-points, 128-point k-mesh for the optics, 207 bands, k·p interpolation between the k-points): 2.2 min on 4 vCPUs (AMD EPYC)."]}}